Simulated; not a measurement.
{"formula": "HgCr2S4", "space_group": "Fd-3m", "property": "lattice thermal conductivity", "of": {"temperature_K": 300}, "method": {"name": "the phonons' Boltzmann equation with three-phonon, four-phonon and isotope scattering but none by spins, and wave-like tunnelling between branches, on forces from r²SCAN", "program": "The DFT code, phono3py 4.13 and FourPhonon 1.3, with our own scripts for the force constants", "known_error": "In our test of r²SCAN near 300 K on 44 crystals that are bonded in three dimensions, it lay typically 13% above single crystals' measured values and 50% above polycrystals', and one in ten was off by a factor of 2. None of those was a metal or a magnet, or held hydrogen."}, "notes": ["The crystal is taken as perfectly ordered, and any mixing of its elements on one kind of site, as in a solid solution, would usually lower the conductivity, and greatly if their masses differ widely.", "The conductivity is a mean over directions, for the perfect lattice as it is at 0 K, whether or not that survives to this temperature.", "The force constants were fitted to the forces in 44 randomly displaced supercells, with Born charges found by perturbation theory with PBEsol+U, on the crystal as relaxed in that, with a U of 2.8 eV on Cr.", "The forces are those of the ferromagnetic state that was calculated, at 0 K. Heat that the spins carry is left out, and so is their scattering of phonons. That scattering would lower the lattice's part, above all where the spins are disordered. In our test at 300 K, MnF₂, MnO and MnTe, and NiO and Fe₂O₃ with a U, came out at 0.7 to 1.4 times their measured conductivities, but Cr₂O₃ at 3.4 times.", "The strongest bonds set the cubic forces' share, which says little of a loosely held atom.", "The carriers' medians are weighted by the heat that each mode carries, and that of the free path needn't be the product of the other two. These medians follow whichever modes still carry the heat, so more scattering can raise them.", "Branches are counted from the lowest at each wavevector.", "The phonons' mesh has 729 wavevectors, and a listed mode's share of the heat is that of all its equivalent wavevectors together. The modes nearest Γ also stand for the longer waves that the mesh misses, so their shares, and those of the lowest frequencies, depend on the mesh.", "Tunnelling between branches is in the conductivity, and is left out of the shares of the heat and of the medians.", "The heat capacity and the diffusivity too are the vibrations' alone.", "Wavevectors q are in the reciprocal axes of the conventional cell.", "The values leave out spin–orbit coupling.", "The remaining notes are on the crystal's structure and ground state.", "r²SCAN can choose the wrong magnetic order, or give one to a crystal that really has none."], "caution": "The crystal's structure or ground state is in some doubt; see the notes after the results.", "structure": {"origin_choice": 2, "cell": {"a": 10.295}, "sites": [["Hg", "8a", 0.125, 0.125, 0.125], ["Cr", "16d", 0.5, 0.5, 0.5], ["S", "32e", 0.2658, 0.2658, 0.2658]], "relaxed_in": "r²SCAN", "starting_structure": "a calculated one from the Materials Project"}, "values": {"conductivity_W_per_m_K": 5.8, "isotopically_pure_conductivity_W_per_m_K": 5.9, "conductivity_in_100_nm_grains_W_per_m_K": 3.8, "frequency_below_which_heat_is_carried_in_100_nm_grains_cm-1": {"50%": 140, "90%": 215}, "percent_of_heat_by_the_lowest_three_branches_in_100_nm_grains": 28, "lattice_thermal_diffusivity_mm2_per_s": 3.1, "isochoric_heat_capacity_MJ_per_m3_K": 1.89, "heat_carriers": {"median_free_path_nm": 17, "median_speed_km_per_s": 2.2, "median_lifetime_ps": 11, "percent_of_heat_capacity_that_carries_half_the_heat": 2.2}, "frequency_below_which_heat_is_carried_cm-1": {"50%": 57, "90%": 195}, "percent_of_heat_by_frequency_cm-1": {"0 to 25": 18, "25 to 50": 30, "50 to 75": 3, "75 to 100": 3, "100 to 125": 4, "125 to 150": 12, "150 to 175": 12, "175 to 200": 8, "200 to 225": 3, "225 to 250": 3, "over 250": 3}, "percent_of_heat_by_branch": {"1": 17, "2": 17, "3": 16, "4": 0, "5": 0, "6": 0, "7 to 42": 49}, "modes_that_carry_the_most_heat": [{"branch": 3, "at": "q = (1/9, 1/9, 1/9)", "equivalent_wavevectors": 8, "frequency_cm-1": 32, "speed_km_per_s": 4.5, "lifetime_ps": 77, "percent_of_heat": 8.8}, {"branch": 1, "at": "q = (1/9, 1/9, 1/9)", "equivalent_wavevectors": 8, "frequency_cm-1": 15, "speed_km_per_s": 2.2, "lifetime_ps": 160, "percent_of_heat": 4.5}, {"branch": 2, "at": "q = (1/9, 1/9, 1/9)", "equivalent_wavevectors": 8, "frequency_cm-1": 15, "speed_km_per_s": 2.2, "lifetime_ps": 160, "percent_of_heat": 4.5}, {"branch": 3, "at": "q = (2/9, 0, 0)", "equivalent_wavevectors": 6, "frequency_cm-1": 33, "speed_km_per_s": 4.2, "lifetime_ps": 61, "percent_of_heat": 4.2}, {"branch": 1, "at": "q = (2/9, 0, 0)", "equivalent_wavevectors": 6, "frequency_cm-1": 20, "speed_km_per_s": 2.5, "lifetime_ps": 150, "percent_of_heat": 3.7}, {"branch": 2, "at": "q = (2/9, 0, 0)", "equivalent_wavevectors": 6, "frequency_cm-1": 20, "speed_km_per_s": 2.5, "lifetime_ps": 150, "percent_of_heat": 3.7}, {"branch": 1, "at": "q = (1/3, 1/9, 1/9)", "equivalent_wavevectors": 24, "frequency_cm-1": 28, "speed_km_per_s": 2.2, "lifetime_ps": 41, "percent_of_heat": 2.4}, {"branch": 2, "at": "q = (2/9, 2/9, 0)", "equivalent_wavevectors": 12, "frequency_cm-1": 28, "speed_km_per_s": 2.3, "lifetime_ps": 64, "percent_of_heat": 2.2}], "heat_capacity_weighted_anharmonic_linewidth_percent_of_frequency": 1.0, "cubic_forces_at_classical_thermal_displacements_percent_of_harmonic": 17, "four_phonon_percent_of_heat_carrying_phonons_scattering": 8, "tunnelling_percent_of_conductivity": 6}, "ground_state": {"method": "r²SCAN", "program": "dft", "energy_above_hull_meV_per_atom": 0, "magnetic_order": "ferromagnetic"}, "notes_on_the_results": {"notes": ["The conductivity would be 9% higher without four-phonon scattering, and unchanged in the relaxation-time approximation.", "Our own correction for the longest sound waves, which phono3py's mesh samples poorly, gives 12% of the conductivity.", "The grains' walls are taken to scatter every phonon. The conductivity in grains includes 0.31 W/(m K) of tunnelling, which was calculated again with the walls' scattering added to the modes' widths.", "Tunnelling isn't calculated again for the mean values without four-phonon scattering and with one isotope of each element, but is held at 0.34 W/(m K).", "By the fitted force constants, the lowest optical mode at Γ is 64 cm⁻¹, with 97% of its kinetic energy on Hg; and the lowest mode of the waves that double the cell, at L, is 46 cm⁻¹, moving the atoms mostly across the wavevector, with 75% of its kinetic energy on Hg, 14% on S and 11% on Cr. A mode can be low because its atoms are heavy, so these shares needn't show which atom is held most loosely.", "A separate calculation of its harmonic spectrum, by frozen waves, found no imaginary mode at its own wavevectors.", "The remaining notes are on the crystal's structure and ground state.", "The gap depends on the magnetic order: on the k-points of the final runs in r²SCAN, an order with opposed spins at +12.2 meV per Cr has a gap about 0.8 eV wider than the given order's.", "Without a U, the gap in r²SCAN of a compound with moments on an open d shell can be several times too narrow."]}, "run_times": {"this_property": ["Drawing of randomly displaced supercells: 1 s on 4 vCPUs (AMD EPYC).", "r²SCAN single point, 48 runs (spin-polarised): from 32 s (56 atoms, 16 k-points) to 3.2 min (70 atoms, 50 k-points) on 16 vCPUs (AMD EPYC), summing to 47 min.", "PBEsol+U single point, 14 runs (14 atoms, spin-polarised): from 6 s (3×3×3 k-mesh, light settings) to 30 s (4×4×4 k-mesh) on 4 vCPUs (Intel Xeon), summing to 3.3 min.", "PBEsol+U search for the lowest filling of the orbitals, 2 runs (14 atoms, 2×2×2 k-mesh, spin-polarised, light settings): 5 s each on 4 vCPUs (Intel Xeon).", "PBEsol+U relaxation (14 atoms, 4×4×4 k-mesh, spin-polarised, 5 steps): 17 s on 4 vCPUs (Intel Xeon).", "PBEsol+U single point with band energies, 2 runs (14 atoms, 5×5×5 k-mesh, spin-polarised): 8 s (bands at 2 k-points) and 18 s (bands at 33 k-points) on 4 vCPUs (Intel Xeon).", "PBEsol+U DFPT permittivity and Born charges with their ground state (14 atoms, 5×5×5 k-mesh, 10×10×10 k-mesh for the field's response in a reduced basis, spin-polarised): 2.9 min on 16 vCPUs (Intel Xeon).", "PBEsol+U DFPT permittivity and Born charges with their ground state (14 atoms, 8×8×8 k-mesh, 12×12×12 k-mesh for the field's response in a reduced basis, spin-polarised): 2.3 min on 32 vCPUs (AMD EPYC).", "phono3py and FourPhonon, phonon Boltzmann transport with three-phonon scattering and randomly sampled four-phonon processes, after a fit of force constants to given forces (14 atoms, 729 three-phonon q-points): 88 s on 16 vCPUs (AMD EPYC).", "Together these used 15 vCPU-hours."]}}